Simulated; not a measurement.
{"formula": "MgZn3Se4", "space_group": "P-43m", "property": "second-order optical susceptibility", "method": {"name": "r²SCAN perturbation theory to third order, for the electrons at low frequency with the ions held", "program": "The DFT code, with our own scripts for the figures over directions", "known_error": "In our tests on 17 crystals with gaps over 1.5 eV in r²SCAN, a main entry was typically 15% from the one measured with infrared light and at worst 3 times it, in NaNO₂, and small entries were far rougher."}, "notes": ["The response has local fields but no excitons, and keeps r²SCAN's own gap, which is about 2.1 eV on its k-mesh, though a mesh can miss the band edges.", "d is half of χ⁽²⁾, in Voigt's notation with x, y and z along a, b and c. Symmetry, and Kleinman's at low frequency, gives the entries that aren't listed, and all change sign in the inverted crystal.", "A powder's d is Kurtz and Perry's root mean square over orientations, which ignores phase matching. The largest d is a size, without its sign.", "A direction in square brackets is a lattice vector's.", "The remaining notes are on the crystal's structure and ground state.", "The gap in r²SCAN is typically 20 to 30% too narrow, by our tests."], "structure": {"cell": {"a": 5.738}, "sites": [["Mg", "1a", 0, 0, 0], ["Zn", "3c", 0, 0.5, 0.5], ["Se", "4e", 0.2562, 0.2562, 0.2562]], "relaxed_in": "r²SCAN", "starting_structure": "an ordered model of a disordered alloy, made by putting other elements into a structure from the Materials Project or the Crystallography Open Database and relaxing it with the learned potential PET-OMat"}, "values": {"powder_d_pm_per_V": 13.3, "largest_d_with_pump_and_harmonic_polarised_alike_pm_per_V": 18.1, "light_polarised_for_that_d": "along [111]", "d_pm_per_V": {"d14": 15.7}, "refractive_index": 2.406, "miller_ratio_pm_per_V": 0.121}, "ground_state": {"method": "r²SCAN", "program": "dft", "energy_above_hull_meV_per_atom": 14, "magnetic_order": "none"}, "notes_on_the_results": {"notes": ["Miller's ratio is the powder's d over the cube of the mean linear susceptibility. The run bounds its own numerical error at 0.01 pm/V in an entry of d."]}, "run_times": {"this_property": ["r²SCAN DFPT Raman tensors and χ⁽²⁾ with their ground state (8 atoms, 4×4×4 k-mesh, 7×7×7 k-mesh for the density and further k-points of its own for the field's response): 68 s on 16 vCPUs (AMD EPYC)."]}}